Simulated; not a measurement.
{"formula": "AgAuBr2", "space_group": "C2/m", "property": "refractive index and optical absorption", "method": {"name": "r²SCAN+rVV10 by independent particles, moved to HSE06's gap, without excitons, local fields, phonons or spin–orbit coupling", "program": "dft", "known_error": "In our tests on 54 crystals with direct gaps over 1.2 eV, it missed the refractive index measured below the gap by 3% on average, while Abbe numbers were about a quarter too high, and absorption near the edge was often only half the measured."}, "notes": ["Local fields would lower the index and the absorption most for light polarised perpendicular to its layers. In our tests on four layered semiconductors, that index less the one within the layers was 0.2 to 0.6 too high, so a large birefringence may be half the real one, and a small one many times too small or of the wrong sign. If p, d or f levels of Au form a band edge, spin–orbit coupling mixes them, which can shrink the spread between polarisations.", "The onsets share the error of HSE06's gap. In our tests on 80 compounds of Cu or Ag, HSE06 missed the measured gap by 0.35 eV on average, and was usually too narrow.", "Coordinates of k are in the reciprocal axes of the conventional cell.", "The remaining notes are on the crystal's structure and ground state.", "r²SCAN+rVV10 puts Cu's and Ag's filled d levels too high, so such a compound's gap is typically 1 to 2 eV too narrow, and can close.", "With spin–orbit coupling a gap in r²SCAN+rVV10 is usually too narrow, so it needn't be nearer the real one than the gap without."], "caution": "Some of these results are doubtful; see the notes after them.", "structure": {"cell": {"a": 12.477, "b": 3.875, "c": 4.48, "beta": 94.15}, "sites": [["Ag", "2a", 0, 0, 0], ["Au", "2d", 0, 0.5, 0.5], ["Br", "4i", 0.3434, 0, 0.7906]], "relaxed_in": "r²SCAN+rVV10", "starting_structure": "a calculated one from the Alexandria database"}, "values": {"refractive_index_at_long_wavelengths": 2.27, "electronic_permittivity": 5.17, "refractive_index_at_589_nm": 2.41, "refractive_index_at_589_nm_by_polarisation": {"at 45° from c": 2.27, "along b": 2.42, "at 41° from a": 2.52}, "birefringence_at_long_wavelengths": 0.224, "birefringence_at_589_nm": 0.251, "abbe_number": 11, "onset_of_direct_absorption_at_1_per_μm_eV": 2.95, "onset_above_band_gap_eV": 0.18, "onset_of_direct_absorption_at_10_per_μm_eV": 3.48, "direct_absorption_at_589_nm_per_μm": 0, "efficiency_of_an_ideal_solar_cell_0.5_μm_thick_by_direct_absorption_percent": 4.9}, "ground_state": {"method": "r²SCAN+rVV10", "program": "dft", "energy_above_hull_meV_per_atom": 60, "magnetic_order": "none"}, "notes_on_the_results": {"notes": ["Every transition is moved up by 0.63 eV, which makes the least direct gap 2.95 eV, as in HSE06. The band gap in HSE06 is 2.76 eV, and without phonons nothing is absorbed between the two.", "The transition across r²SCAN+rVV10's least direct gap, at a point near k = (0.15, 0.46, −0.46), is allowed: its Kane energy 2|p|²/m is 1.67 eV, as a mean over polarisations.", "Some polarisation reaches 1 per μm at 2.95 eV, and each has done so by 3.15 eV. But they don't all reach it at once until 3.42 eV.", "Up to 10 eV, the mean ε₂, smoothed by 0.1 eV, has a peak of 7.1 at 5.3 eV.", "Sunlight (AM1.5G) offers 3.4 mA/cm² above the band gap of 2.76 eV, of which a film 500 nm thick on a mirror, with no reflection at its front, absorbs 2.2 by direct transitions. With only the radiative loss of a perfect absorber with that gap, a film's efficiency would be 4.9%.", "Spin–orbit coupling, which is left out, narrows the least direct gap by 0.14 eV, and may move the onsets by as much."]}, "run_times": {"this_property": ["HSE06 single point with band energies (4 atoms, 100 k-points, bands at 6 k-points): 17 s on 16 vCPUs (Intel Xeon).", "r²SCAN+rVV10 single point with independent-particle optics (4 atoms, 196 k-points, 47 bands, k·p interpolation between the k-points): 37 s on 4 vCPUs (Intel Xeon).", "r²SCAN+rVV10 single point with independent-particle optics (4 atoms, 196 k-points, 1 k-point for the optics, 8 empty bands): 19 s on 4 vCPUs (Intel Xeon).", "Together these used 8.3 vCPU-minutes."]}}